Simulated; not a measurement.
{"formula": "La3CuAl4", "space_group": "Pmmn", "property": "orbital make-up of the electronic states", "method": {"name": "r²SCAN, with Löwdin's projections of the states", "program": "our DFT code", "known_error": "In our tests on 61 crystals, our DFT code and VASP agreed within 0.05 eV on a centre and 1 point on a share nine times in ten, but another choice of orbitals often changes a share by 10 to 60% of itself, and typically moves a centre by 0.1 eV, or by 0.3 for an early metal's d and 0.7 for a metal's p."}, "notes": ["Our DFT code projects the states on free atoms' orbitals, made orthogonal by Löwdin's method, and our own script averages over energy, so counts and shares are approximate.", "A shell's centre is the mean energy of the middle 80% of its filled states, over all its element's atoms, and its marks are the means around their 10% and 90% points. Its count includes its share of the bonds, so a formally empty shell has one too.", "Energies are from the Fermi level, and states are counted down to −12 eV, or −17 for La 5d and Al 3p. A shell may have gaps between its marks, so its centre is a mean and needn't be a level. Weight in a distant band can pull a mark far out, and the centre too.", "Densities of states are of both spins, and are converged to about 5%, except beside narrow peaks and in dips. Those at the Fermi level are averaged over about 0.1 eV, so beside a steep edge they take in its tail.", "The rest of the states lies in shells that aren't named, such as most elements' outer s, or in no orbital, as between the atoms. Most metals' empty p shells aren't projected on, so their neighbours' counts and shares take in part of that weight.", "The d shell of La is wide enough to take in part of the neighbours' states, so its weight in the filled states and at the Fermi level can be too high.", "The f shell of La is empty in the free atom, so its count is mixed in from other states, and its weight in the filled states and at the Fermi level depends much on the projection."], "structure": {"origin_choice": 2, "cell": {"a": 5.754, "b": 11.484, "c": 6.027}, "sites": [["La", "2a", 0.25, 0.25, 0.0415], ["La", "4e", 0.25, 0.5041, 0.6814], ["Cu", "2b", 0.25, 0.75, 0.819], ["Al", "4e", 0.25, 0.6252, 0.1692], ["Al", "4f", 0.0052, 0.25, 0.5276]], "relaxed_in": "r²SCAN", "starting_structure": "a calculated one from the Alexandria database"}, "values": {"filled_shells": {"La 5d": {"electrons_per_atom": 2.2, "centre_eV": -1.72, "lower_mark_eV": -4.8, "upper_mark_eV": -0.2}, "La 4f": {"electrons_per_atom": 0.1, "centre_eV": -1.28, "lower_mark_eV": -3.8, "upper_mark_eV": -0.2}, "Cu 3d": {"electrons_per_atom": 9.7, "centre_eV": -3.4, "lower_mark_eV": -3.9, "upper_mark_eV": -2.8}, "Al 3p": {"electrons_per_atom": 2.2, "centre_eV": -2.14, "lower_mark_eV": -5.7, "upper_mark_eV": -0.5}}, "states_at_the_fermi_level_per_eV_per_atom": 0.63, "mean_states_per_eV_per_atom_in_ranges_from_the_fermi_level": {"−1.5 to 0 eV": 0.76, "−0.3 to 0 eV": 0.69, "0 to 0.3 eV": 0.57, "0 to 1.5 eV": 0.75}, "shares_at_the_fermi_level_percent": {"La 5d": 55, "Al 3p": 30, "La 4f": 5, "Cu 3d": 2, "the rest": 9}, "states_at_the_fermi_level_per_eV_per_atom_of_its_element": {"La 5d": 0.93, "La 4f": 0.078, "Cu 3d": 0.095, "Al 3p": 0.37}}, "ground_state": {"method": "r²SCAN", "program": "our DFT code", "energy_above_hull_meV_per_atom": 62, "magnetic_order": "none"}, "notes_on_the_results": {"notes": ["Within 1.5 eV of the Fermi level the density of states, per eV and atom and averaged over about 0.1 eV, is highest (1.05) at +1.05 eV. Within 1.5 eV of the Fermi level it is lowest (0.51) at +0.45 eV."]}, "run_times": {"this_property": ["Our DFT code, r²SCAN single point with density of states (16 atoms, 108 k-points, 792-point k-mesh for the density of states): 62 s on 16 vCPUs (AMD EPYC)."]}}